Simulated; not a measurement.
{"formula": "Sc3AlO", "space_group": "Pm-3m", "property": "surface energy and work function", "of": {"face": "(1 1 1)", "terminations": ["O, with Sc3Al at 1.26 Å beneath it as cut", "Sc3Al, with O at 1.26 Å beneath it as cut"]}, "method": {"name": "r²SCAN on a slab", "program": "dft", "known_error": "In our r²SCAN tests, work functions were 0.2 eV too low on average and up to 0.7 (37 faces of 16 crystals), and five elements' mean surface energies within 21% of measurement; compounds' are untested."}, "notes": ["The surface stress is rough: in our test on one face of a metal, it went from 0.8 to 1.9 N/m with the mesh and the thickness.", "The cut breaks 18.1 Sc–Al (3.09 Å), 18.1 Sc–Sc (3.09 Å) and 9.1 Sc–O (2.19 Å) bonds per nm², for the two new faces together.", "The slab's two sides differ, so its energy and stress are their means, and any pair of numbers is in the order of the terminations.", "The slab is bare and stoichiometric. A learned potential (PET-OMat) chose its cut and starting positions, from which r²SCAN relaxed it, with its middle held. A reconstruction may have been missed, and no other thickness was tried."], "values": {"mean_surface_energy_J_per_m2": 1.44, "work_function_eV": [4.36, 3.84], "mean_tensile_surface_stress_averaged_over_directions_N_per_m": 0.5, "outer_atoms_move_out_from_slab_middle_A": [{"O": -0.28}, {"Al": -0.06, "Sc": 0.07}]}, "structure": {"cell": {"a": 4.371}, "sites": [["Sc", "3c", 0, 0.5, 0.5], ["Al", "1a", 0, 0, 0], ["O", "1b", 0.5, 0.5, 0.5]], "relaxed_in": "r²SCAN", "starting_structure": "a calculated one, made by putting other elements into a structure from the Materials Project or the Crystallography Open Database and relaxing it with the learned potential PET-OMat", "slab": {"atoms": 30, "thickness_A": 15.1, "surface_cell": {"a": 6.18, "b": 6.18, "gamma": 60.0}}}, "ground_state": {"method": "r²SCAN", "program": "dft", "energy_above_hull_meV_per_atom": 0, "magnetic_order": "none"}, "notes_on_the_results": {"notes": ["Another cut of this face gives 1.44 J/m²."]}, "run_times": {"this_property": ["The learned potential PET-OMat, first guess at the structure, which DFT may not use (5 atoms): 6 s on 4 vCPUs (Intel Xeon).", "The learned potential PET-OMat, screening and relaxations of candidate slabs, 3 runs (at most 112 atoms): from 36 s (1 face) to 1.9 min (7 faces) on 16 vCPUs (AMD EPYC), summing to 3.3 min.", "r²SCAN relaxation in a fixed cell, 5 runs (cell with vacuum): from 20 s (20 atoms, 81 k-points, 4 steps) to 99 s (60 atoms, 24 k-points, 5 steps) on 16 vCPUs (AMD EPYC), summing to 3.6 min.", "r²SCAN single point, 6 runs: from 15 s (20 atoms, 169 k-points, cell with vacuum) to 77 s (60 atoms, 54 k-points, cell with vacuum) on 16 vCPUs, summing to 3.8 min.", "r²SCAN single point, 3 runs (5 atoms): from 10 s (2,535 k-points) to 25 s (2,457 k-points) on 4 vCPUs (AMD EPYC), summing to 58 s.", "Together these used 2.9 vCPU-hours.", "These runs were for 5 cuts of its faces together."]}}